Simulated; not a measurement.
{"material": "amorphous Si₀.₆Zr₀.₄O₁.₇₁N₀.₁₉ on GaN", "family": "amorphous insulators on GaN and silicon carbide", "design": {"channel": "GaN", "host": "Si", "guest": "Zr", "share": 0.4, "nitrogen": 0.1}, "what": "one cell of amorphous Si₀.₆Zr₀.₄O₁.₇₁N₀.₁₉", "formula": "Zr15N8O64Si23", "method": "Quenched from the melt with the learned potential PET-MAD, which also gave the vibrations, and relaxed with its cell in r²SCAN (our DFT code). The gap with vibrations is from one snapshot, so its difference from the gap at rest is noisy. A gap is at Γ. It passes over one filled level for every 20 anions, and up to as many empty ones that are spread over fewer than ten atoms. The optical permittivity is from r²SCAN in VASP.", "check_against_measurements": {"summary": "Barriers for holes were compared with 18 photoemission values from three groups, mostly of simple oxides on GaN. A change of insulator within one group's values was 0.63 eV off, against 1.03 eV for predicting no change, but among the metal oxides alone it was hardly better than predicting no change. Barriers for electrons failed the same check (1.6 eV off, no better than no change), and oxynitrides, the interface's own dipole and the other properties are unchecked.", "properties": {"barrier for holes": {"bar": "missed, with an error in a change of 0.63 eV, where 0.5 was allowed and predicting no change gives 1.03", "least_change_taken_as_resolved": "0.65 eV"}}, "failed": {"barrier for electrons": "an error in a change of 1.63 eV, against a bar of 0.50 and 1.60 for predicting no change"}}, "known_limit": "Against 12 measured cases on GaN and SiC, ten of this method's conduction edges were within about 0.8 eV, as often high as low. MgO's was about 3 eV too low, and that of an oxide of Al and Ti 1.5 eV too high. So a change in the barrier for electrons between insulators was no better than predicting none.", "caveats": ["By our own rule, a cell is partly crystallised if its cations' strongest Bragg peak is over half a perfect crystal's. Glassy ones have 0.15 to 0.4 of it, and some lie between.", "The hybrid's gaps of these glasses can miss those of real films by about 2 eV either way. Silica's is 9.9 eV against a measured 8.9 (Afanas'ev and Stesmans, 2000), and MgO's barriers on GaN are 2.3 eV for holes and 0.1 for electrons, against a measured 1.2 and 2.8 (Supardan and colleagues, 2019)."], "quench_ps": 13.8, "partly_crystallised": false, "density_g_cm3": 3.487, "optical_permittivity_zz": 3.131, "gap_ev": {"r2scan": 4.097, "hse06": 5.135, "dielectric_dependent_pbe0": 6.554, "dielectric_dependent_pbe0_with_vibrations": 6.713}, "cations": {"Si": {"anions_around": 4.0, "median_bond_angstrom": 1.628}, "Zr": {"anions_around": 5.867, "median_bond_angstrom": 2.112}}, "largest_force_left_ev_angstrom": 0.064, "structure_from_learned_potential": {"lattice_angstrom": [[11.448, 0.0, 0.0], [0.0, 11.448, 0.0], [0.0, 0.0, 11.448]], "sites_fractional": [["O", 0.5902, 0.9485, 0.2835], ["Si", 0.11, 0.0257, 0.0344], ["O", 0.6007, 0.1802, 0.5649], ["N", 0.3027, 0.8316, 0.419], ["Si", 0.9068, 0.0457, 0.3317], ["O", 0.1128, 0.9068, 0.9581], ["Si", 0.4991, 0.4694, 0.1848], ["O", 0.2357, 0.0659, 0.3649], ["O", 0.7608, 0.711, 0.4836], ["Zr", 0.8963, 0.769, 0.3436], ["O", 0.8879, 0.7933, 0.7032], ["Zr", 0.3759, 0.7084, 0.2975], ["O", 0.9892, 0.596, 0.7484], ["Zr", 0.3205, 0.3828, 0.7555], ["O", 0.7682, 0.4694, 0.5795], ["O", 0.2081, 0.117, 0.9929], ["O", 0.9989, 0.2113, 0.5566], ["Zr", 0.5814, 0.0044, 0.9353], ["Si", 0.4727, 0.1923, 0.1174], ["O", 0.9825, 0.7674, 0.5048], ["O", 0.4494, 0.4454, 0.6521], ["Si", 0.7562, 0.3932, 0.4597], ["Si", 0.9885, 0.7385, 0.7955], ["O", 0.5795, 0.8151, 0.9094], ["Zr", 0.739, 0.74, 0.883], ["O", 0.4644, 0.1676, 0.9772], ["N", 0.4105, 0.2861, 0.4721], ["O", 0.2208, 0.2467, 0.5952], ["Si", 0.5498, 0.2476, 0.4523], ["Si", 0.0596, 0.4764, 0.7992], ["O", 0.1539, 0.942, 0.5443], ["O", 0.4642, 0.9425, 0.0523], ["O", 0.0013, 0.3005, 0.105], ["O", 0.9667, 0.6227, 0.2868], ["O", 0.98, 0.5323, 0.4963], ["Zr", 0.8729, 0.6271, 0.5992], ["O", 0.5218, 0.7505, 0.1817], ["Zr", 0.9919, 0.9198, 0.604], ["O", 0.1512, 0.0128, 0.1697], ["Si", 0.6138, 0.8107, 0.2684], ["O", 0.3631, 0.8075, 0.6615], ["Si", 0.7131, 0.3002, 0.8992], ["Zr", 0.4738, 0.9441, 0.6631], ["N", 0.6563, 0.314, 0.7618], ["O", 0.7154, 0.6327, 0.0147], ["O", 0.181, 0.2394, 0.2286], ["N", 0.6475, 0.4063, 0.9799], ["Zr", 0.8654, 0.0675, 0.8841], ["Si", 0.272, 0.9714, 0.4608], ["O", 0.5872, 0.1697, 0.344], ["O", 0.9791, 0.1633, 0.2965], ["O", 0.4109, 0.3828, 0.8999], ["O", 0.6163, 0.0568, 0.7467], ["Si", 0.6601, 0.1807, 0.6925], ["O", 0.9758, 0.0727, 0.0128], ["O", 0.3046, 0.7367, 0.1508], ["O", 0.5996, 0.1223, 0.133], ["O", 0.9827, 0.0484, 0.7456], ["O", 0.5642, 0.5997, 0.549], ["O", 0.7835, 0.0678, 0.2628], ["N", 0.8861, 0.0277, 0.4813], ["O", 0.556, 0.7541, 0.3889], ["O", 0.7114, 0.1578, 0.929], ["Si", 0.0454, 0.2741, 0.2376], ["O", 0.6131, 0.3794, 0.4412], ["O", 0.5995, 0.8332, 0.6019], ["Si", 0.9577, 0.5011, 0.3597], ["Zr", 0.2389, 0.7493, 0.5682], ["Si", 0.7173, 0.5046, 0.0739], ["N", 0.3716, 0.0447, 0.5474], ["O", 0.4644, 0.5359, 0.0589], ["O", 0.2085, 0.262, 0.8234], ["O", 0.438, 0.9891, 0.8291], ["O", 0.0354, 0.3943, 0.3116], ["O", 0.8581, 0.3105, 0.92], ["Si", 0.5133, 0.4693, 0.9421], ["Zr", 0.0868, 0.2052, 0.7027], ["Si", 0.8695, 0.1629, 0.5435], ["Zr", 0.618, 0.4943, 0.6977], ["O", 0.7991, 0.2594, 0.4658], ["O", 0.5399, 0.5631, 0.8405], ["O", 0.8018, 0.1572, 0.6719], ["O", 0.6407, 0.4952, 0.193], ["N", 0.4291, 0.5274, 0.2986], ["O", 0.4013, 0.2107, 0.7102], ["O", 0.9199, 0.7392, 0.9159], ["O", 0.739, 0.6267, 0.7381], ["O", 0.748, 0.7813, 0.2525], ["Si", 0.9387, 0.3858, 0.0135], ["Si", 0.1938, 0.8795, 0.8422], ["Si", 0.2368, 0.1095, 0.2317], ["Zr", 0.4216, 0.7847, 0.0202], ["O", 0.0134, 0.3615, 0.7344], ["O", 0.2222, 0.008, 0.7828], ["O", 0.0289, 0.4648, 0.9378], ["O", 0.1945, 0.5043, 0.7702], ["N", 0.1112, 0.8019, 0.7426], ["O", 0.7656, 0.9329, 0.9104], ["Si", 0.6449, 0.0751, 0.2591], ["Si", 0.3511, 0.1921, 0.5738], ["O", 0.3013, 0.6006, 0.4939], ["O", 0.9585, 0.9201, 0.29], ["Si", 0.6197, 0.7266, 0.514], ["O", 0.3707, 0.1261, 0.1883], ["Zr", 0.3247, 0.1283, 0.8674], ["Zr", 0.4262, 0.4794, 0.4708], ["O", 0.82, 0.4589, 0.3545], ["O", 0.3012, 0.805, 0.8971], ["O", 0.8516, 0.4659, 0.0904], ["O", 0.4784, 0.3283, 0.1595]]}, "structure_after_r2scan": {"lattice_angstrom": [[11.69, -0.023, 0.267], [-0.023, 10.837, 0.012], [0.267, 0.012, 11.847]], "sites_fractional": [["O", 0.6396, 0.9415, 0.2396], ["Si", 0.1111, 0.0158, 0.0499], ["O", 0.6064, 0.1842, 0.575], ["N", 0.3102, 0.8153, 0.4343], ["Si", 0.8933, 0.0629, 0.3124], ["O", 0.106, 0.8991, 0.9649], ["Si", 0.4838, 0.4772, 0.1858], ["O", 0.232, 0.0553, 0.3677], ["O", 0.7568, 0.7274, 0.4739], ["Zr", 0.8837, 0.7734, 0.324], ["O", 0.9114, 0.8072, 0.6806], ["Zr", 0.3807, 0.7232, 0.2921], ["O", 0.9815, 0.5921, 0.728], ["Zr", 0.3162, 0.3941, 0.7472], ["O", 0.762, 0.4806, 0.5663], ["O", 0.209, 0.1108, 0.0026], ["O", 0.0122, 0.134, 0.5823], ["Zr", 0.5776, 0.9986, 0.9272], ["Si", 0.4621, 0.193, 0.1242], ["O", 0.9699, 0.7799, 0.475], ["O", 0.4646, 0.4465, 0.6577], ["Si", 0.7676, 0.3965, 0.4521], ["Si", 0.9898, 0.7403, 0.7799], ["O", 0.5681, 0.8089, 0.8941], ["Zr", 0.7282, 0.7348, 0.8829], ["O", 0.4597, 0.1716, 0.9887], ["N", 0.4217, 0.2898, 0.4823], ["O", 0.2244, 0.2612, 0.6102], ["Si", 0.556, 0.2372, 0.4602], ["Si", 0.0481, 0.474, 0.7903], ["O", 0.1595, 0.927, 0.5504], ["O", 0.4695, 0.9394, 0.0505], ["O", 0.0145, 0.3187, 0.0989], ["O", 0.9791, 0.6333, 0.2769], ["O", 0.9759, 0.5374, 0.4851], ["Zr", 0.8701, 0.6423, 0.5837], ["O", 0.5239, 0.7463, 0.1735], ["Zr", 0.9901, 0.9294, 0.5673], ["O", 0.1579, 0.9934, 0.1764], ["Si", 0.6244, 0.795, 0.2488], ["O", 0.3717, 0.8081, 0.6742], ["Si", 0.7129, 0.2942, 0.9026], ["Zr", 0.4717, 0.9604, 0.6656], ["N", 0.6752, 0.3135, 0.7655], ["O", 0.7086, 0.6331, 0.0182], ["O", 0.1861, 0.2353, 0.2193], ["N", 0.639, 0.3978, 0.9845], ["Zr", 0.8684, 0.0637, 0.9337], ["Si", 0.2744, 0.9638, 0.4649], ["O", 0.5737, 0.1289, 0.3692], ["O", 0.9856, 0.1708, 0.2851], ["O", 0.407, 0.3919, 0.8885], ["O", 0.618, 0.0524, 0.749], ["Si", 0.6735, 0.1761, 0.6919], ["O", 0.9794, 0.0672, 0.0533], ["O", 0.3068, 0.7462, 0.1531], ["O", 0.5922, 0.1534, 0.151], ["O", 0.9734, 0.0711, 0.8045], ["O", 0.5642, 0.6093, 0.5395], ["O", 0.7781, 0.1247, 0.2633], ["N", 0.8795, 0.0281, 0.4538], ["O", 0.5608, 0.7693, 0.3754], ["O", 0.7015, 0.148, 0.9361], ["Si", 0.0557, 0.2825, 0.2245], ["O", 0.6341, 0.3615, 0.4274], ["O", 0.5906, 0.8551, 0.5822], ["Si", 0.9644, 0.5088, 0.3517], ["Zr", 0.2492, 0.7414, 0.5966], ["Si", 0.7052, 0.4987, 0.0767], ["N", 0.3643, 0.0445, 0.5483], ["O", 0.4611, 0.5425, 0.0555], ["O", 0.21, 0.2687, 0.8316], ["O", 0.4319, 0.9966, 0.8314], ["O", 0.0486, 0.4031, 0.3038], ["O", 0.855, 0.2917, 0.9372], ["Si", 0.5124, 0.4668, 0.9411], ["Zr", 0.0964, 0.1837, 0.7294], ["Si", 0.8821, 0.1544, 0.5393], ["Zr", 0.6241, 0.4984, 0.6945], ["O", 0.8449, 0.2776, 0.4763], ["O", 0.56, 0.5632, 0.8444], ["O", 0.8046, 0.1384, 0.655], ["O", 0.6238, 0.49, 0.1913], ["N", 0.4213, 0.537, 0.3059], ["O", 0.398, 0.2069, 0.7109], ["O", 0.9073, 0.7429, 0.8895], ["O", 0.7401, 0.6436, 0.7235], ["O", 0.7459, 0.7313, 0.2393], ["Si", 0.9323, 0.3877, 0.0141], ["Si", 0.1909, 0.8769, 0.8515], ["Si", 0.2366, 0.0973, 0.2364], ["Zr", 0.4174, 0.776, 0.0185], ["O", 0.0129, 0.3447, 0.7353], ["O", 0.2126, 0.0175, 0.7932], ["O", 0.0048, 0.4731, 0.9239], ["O", 0.1825, 0.5075, 0.7707], ["N", 0.1247, 0.788, 0.7541], ["O", 0.7541, 0.9228, 0.9305], ["Si", 0.646, 0.087, 0.2572], ["Si", 0.3484, 0.1972, 0.5803], ["O", 0.2974, 0.5691, 0.5475], ["O", 0.9222, 0.9316, 0.2523], ["Si", 0.6171, 0.7427, 0.4984], ["O", 0.3702, 0.1083, 0.1956], ["Zr", 0.3268, 0.1383, 0.8808], ["Zr", 0.4316, 0.487, 0.4798], ["O", 0.8284, 0.4661, 0.3456], ["O", 0.3002, 0.8089, 0.9053], ["O", 0.8368, 0.4587, 0.092], ["O", 0.4453, 0.3352, 0.1635]]}, "run_times": ["r²SCAN and HSE06 on the channel's crystal in our DFT code (4 atoms): 11 s on 16 vCPUs (Intel Xeon).", "melt, quench and vibrations of the glass with PET-MAD, 6 runs (110 atoms): 1,999 to 2,077 s each on 4 vCPUs (AMD EPYC).", "r²SCAN relaxation of the glass in our DFT code, 6 runs (110 atoms): 209 to 580 s each on 16 vCPUs (Intel Xeon).", "levels of the glass in our DFT code, once with HSE06 and twice with dielectric-dependent PBE0, 6 runs (110 atoms): 206 to 447 s each on 16 vCPUs (AMD EPYC, Intel Xeon).", "melt and quench of the insulator on the channel with PET-MAD, 10 runs (293 atoms): 727 to 2,037 s each on 16 vCPUs (AMD EPYC, Intel Xeon).", "r²SCAN relaxation of the stack in our DFT code, 10 runs (383 atoms): 413 to 1,326 s each on 16 vCPUs (AMD EPYC, Intel Xeon)."]}